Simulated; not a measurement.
{"step": "RhCl* → Rh* + Cl*", "face": "MnP-type RhSi(011)", "about": "Part of a network of reactions for the thermal atomic layer deposition of RhSi on itself. The slab was cut from the crystal at rev-vdW-DF2's lattice (a = 5.570, b = 3.107, c = 6.393 Å), and is 7.0 Å thick, with its lowest 50% of atoms held and Si outermost. In rev-vdW-DF2 it had the lowest surface energy of 38 endings of 9 low-index faces that aren't polar, each in its smallest cell, at chemical potentials midway between those of the film's equilibria with its two neighbouring solids. In rev-vdW-DF2's tests of this slab with Cl, CO and an adatom, a finer k-mesh than the energies' moved an energy of adsorption by up to 0.02 eV (1.2%), and more held layers by 0.05 eV (3.8%), where the percentages are of those energies' mean size. The film is taken to be this form of the crystal, though it may grow in another, or be amorphous.", "method": "Plane-wave PAW DFT in our DFT code. rev-vdW-DF2 made the structures and vibrations, from starts that learned potentials proposed, and r²SCAN+rVV10, optB88-vdW and RPBE are single points on those structures. optB88-vdW is close kin to rev-vdW-DF2, so their agreement shows little, and RPBE has no dispersion, so it binds large fragments too weakly. A star marks what is adsorbed. Each fragment is alone in its cell on a clean face, where a film that grows is crowded and rough. Energies are electronic, with no zero-point energy unless they say so. The slab is Rh48Si48, with its lowest 48 atoms held, in a cell of 1.58 nm² by 22.5 Å, with a dipole correction. Its k-mesh is 2×2 shifted for structures and 2×2 shifted for energies, which are extrapolated from a Gaussian smearing of 0.2 eV. Each energy had a search for lower electronic states. rev-vdW-DF2's also tested for a magnet, and the other methods have spin only where it found one. Wavenumbers are with the slab held still, so by the reduced mass the stretch of a bond to one of its atoms is too low, by up to about half where that atom is much the lighter. Reactants and products are each at their lowest found, and apart, from runs that aren't among those timed here. Atoms count as bonded within 1.22 times the sum of their covalent radii plus 0.1 Å, and hollows of different stacking aren't told apart.", "search": "The learned potential PET-MAD began 18 scans and 40 guesses with the bonds half made, and refined the lowest, which it also tried at 24 other places. Another learned potential climbed from 32 copies of the lowest tops. DFT tried 2 of the lowest paths, and a lower one may exist. Moves between sites and conformers are taken to be faster than the step. One calculator jumped between all these structures, which is the likely cause of any warning on its trajectory's energy.", "known_errors": ["Against 15 barriers of small molecules on Ru, Rh, Ir and NiAl, derived from measurements (three are those of functionals that match molecular beams, one of them RPBE), the mean absolute error was 0.41 eV (46% of the mean size) in rev-vdW-DF2, 0.50 (55%) in r²SCAN+rVV10, 0.35 (39%) in optB88-vdW and 0.16 (18%) in RPBE. On average rev-vdW-DF2 put the 7 from the gas 0.56 eV (77%) too low, the 5 splittings on the surface 0.29 eV (31%) too low and the 3 recombinations 0.28 eV (22%) too high. In rev-vdW-DF2, 29 differences between them of over 0.2 eV (0.87 on average) were 58% off, and 86% had the right sign. So rev-vdW-DF2 missed our pass mark (0.2 eV and 25%, with differences under 50% off and 85% right in sign). RPBE met it. Trends between faces are barely tested. No measured case had a halogen, a precursor or a large ligand, or was on Mo or a silicide.", "In all 26 whole reactions that were checked against tabulated enthalpies (of metal halides, carbonyls and RuO₄), all four methods put the way from the gaseous precursor to the film too far uphill, by a mean 1.6 to 1.9 eV a molecule (47% to 57% of the mean size). Their spread doesn't show this error, and how it's shared among the steps is unknown.", "A random 162 steps were searched again on PET-MAD alone, about three times as hard and from another seed. In rev-vdW-DF2 its top was over 0.1 eV lower (about 14% of a typical barrier) in 24, and that much higher in 11. Only 10 of the lower ones were converged saddles that lead to the products, and those were at most 0.5 eV lower.", "As a test of the program alone, VASP made r²SCAN+rVV10 single points on the same structures for 1099 steps of smaller fragments without spin. Its barriers differed from our DFT code's by a mean 0.004 eV (0.6% of their mean size), and by at most 0.03."], "outcome": "The top is a saddle that was converged on DFT's forces, with a negative curvature along its mode. DFT relaxations from its two sides gave the structures before and after it. Those could stop at 0.05 eV/Å, so either may be a shelf and no true minimum.", "top_above_the_reactants_eV": {"rev-vdW-DF2": 0.26, "r²SCAN+rVV10": 0.34, "optB88-vdW": 0.26, "RPBE": 0.24, "range": "0.10 eV, 36% of their mean size (0.08 eV without RPBE)"}, "reaction_energy_eV": {"rev-vdW-DF2": 0.05, "r²SCAN+rVV10": 0.08, "optB88-vdW": 0.02, "RPBE": -0.12, "range": "0.20 eV, of values near zero (0.06 eV without RPBE)", "signs": "differ, but only by RPBE's"}, "rates": {"about": "By transition-state theory, at kT/h over the highest in free energy of the top and the two sides, with no tunnelling, diffusion or count of equivalent paths. Where two fragments meet, a constant is per site, and is to be multiplied by both coverages. The adsorbate's atoms vibrate harmonically on a rigid slab, with imaginary modes and those under 50 cm⁻¹ raised to that, which understates the entropy of what is loosely bound.", "°C": [200, 300, 400], "forward": {"rev-vdW-DF2_zero_point_change_to_the_top_eV": -0.01, "rev-vdW-DF2_prefactor_over_the_top_at_300_°C_per_s": "2.6e+12", "log10_rate_constant_per_s": {"rev-vdW-DF2": [9.7, 10.2, 10.5], "r²SCAN+rVV10": [8.9, 9.5, 10.0], "optB88-vdW": [9.7, 10.2, 10.6], "RPBE": [10.0, 10.4, 10.7], "range": [1.1, 0.9, 0.7], "range_without_RPBE": [0.8, 0.7, 0.6]}}, "backward": {"rev-vdW-DF2_zero_point_change_to_the_top_eV": -0.01, "rev-vdW-DF2_prefactor_over_the_top_at_300_°C_per_s": "2.7e+12", "log10_rate_constant_per_s": {"rev-vdW-DF2": [10.3, 10.7, 10.9], "r²SCAN+rVV10": [9.7, 10.2, 10.6], "optB88-vdW": [10.0, 10.4, 10.7], "RPBE": [8.8, 9.4, 9.9], "range": [1.5, 1.3, 1.0], "range_without_RPBE": [0.6, 0.5, 0.3]}}}, "in_rev-vdW-DF2": {"apart": {"RhCl*": "Rh to 4 Rh and 2 Si", "Rh*": "Rh to 4 Rh and 2 Si", "Cl*": "Cl to 1 Si"}, "along_the_path": {"before": {"eV_against_the_top_on_the_structures_mesh": -0.25, "parting_Rh1–Cl2_Å": 2.29, "bonded": "Rh to 4 Rh and 2 Si"}, "top": {"eV_against_the_top_on_the_structures_mesh": 0.0, "parting_Rh1–Cl2_Å": 2.38, "bonded": "Rh to 4 Rh and 2 Si"}, "after": {"eV_against_the_top_on_the_structures_mesh": -0.29, "parting_Rh1–Cl2_Å": 4.18, "bonded": "Rh to 4 Rh and 2 Si; Cl to 1 Si"}}, "at_the_top": {"bonds_to_the_slab_Å": {"Rh1–Si(s)": [2.27, 2.37], "Rh1–Rh(s)": [2.66, 2.79, 2.85, 2.96]}, "own_bonds_Å": {"Rh1–Cl2": 2.38}, "bader_charge_e": -0.88, "bader_charges_e": {"Rh1": -0.38, "Cl2": -0.51}, "work_function_eV": {"clean": 4.84, "with_it": 5.06}, "d_band_centre_of_the_bonded_atoms_when_clean_eV": -2.06, "largest_move_of_a_slab_atom_Å": 0.28, "wavenumbers_cm-1": "53i 70 115 153 160 261", "structure_Å": "Rh1 0.00 0.00 0.88; Cl2 1.84 -0.54 2.29; Si(s) 0.09 0.04 -1.48; Rh(s) 0.24 2.42 -0.80; Rh(s) 0.77 -2.19 -0.77; Rh(s) -1.88 -1.18 -0.58; Rh(s) 2.34 0.46 -0.56; Si(s) -1.77 1.27 0.25"}}, "run_times": ["a search for a fragment's poses with the learned potential PET-MAD (98 atoms): 185 s on 16 vCPUs (AMD EPYC).", "a search for a step's saddles with the learned potential PET-MAD (98 atoms): 759 s on 16 vCPUs (AMD EPYC).", "rev-vdW-DF2 search for a saddle and its ends in our DFT code, with the learned potential PET-MAD choosing the steps, 2 runs (98 atoms): 417 to 799 s each on 16 vCPUs (AMD EPYC).", "rev-vdW-DF2 relaxation of a slab in our DFT code (96 atoms): 34 s on 16 vCPUs (AMD EPYC).", "rev-vdW-DF2 single point on a slab in our DFT code, with a search for lower electronic states, 3 runs (96 to 98 atoms): 20 to 263 s each on 16 vCPUs (AMD EPYC).", "r²SCAN+rVV10 single point on a slab in our DFT code, with a search for lower electronic states, 2 runs (96 to 98 atoms): 98 to 116 s each on 16 vCPUs (AMD EPYC).", "optB88-vdW single point on a slab in our DFT code, with a search for lower electronic states, 2 runs (96 to 98 atoms): 34 to 36 s each on 16 vCPUs (AMD EPYC).", "RPBE single point on a slab in our DFT code, with a search for lower electronic states, 2 runs (96 to 98 atoms): 19 to 24 s each on 16 vCPUs (AMD EPYC).", "searches for saddles and their ends with a learned potential, and not DFT (98 atoms): 21 s on one shared H100.", "rev-vdW-DF2 force constants of an adsorbate by finite differences in our DFT code (98 atoms): 338 s on 16 vCPUs (AMD EPYC)."]}